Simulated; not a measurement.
{"formula": "CsLiPbBr4", "space_group": "P2_1/m", "property": "band gap", "method": {"name": "HSE06, without phonons or spin–orbit coupling, but for the values that name the coupling", "program": "dft", "known_error": "In our tests on ten halides of Tl or Pb, HSE06 without spin–orbit coupling missed the measured gap by 0.3 eV on average, either way."}, "notes": ["HSE06's band edges were sought on its k-mesh, at points where the ground state's bands lie at or near their edges, and where its own levels pointed to a narrower gap. So a place that symmetry doesn't fix is usually taken from those bands, and is only rough.", "The change that spin–orbit coupling makes to the gap is from HSE06 made self-consistent with it.", "If this is a halide perovskite, its gap with the coupling is far too narrow: in our tests by 0.5 eV with germanium, and in static cubic cells by 1.1 to 2.1 with tin and 1.5 with lead.", "Coordinates of k are in the reciprocal axes of the conventional cell."], "structure": {"cell": {"a": 6.832, "b": 7.347, "c": 9.822, "beta": 111.6}, "sites": [["Cs", "2e", 0.2438, 0.25, 0.4396], ["Li", "2e", 0.7087, 0.25, 0.8167], ["Pb", "2e", 0.2763, 0.25, 0.9517], ["Br", "2e", 0.9003, 0.25, 0.6506], ["Br", "2e", 0.9371, 0.25, 0.073], ["Br", "4f", 0.4644, 0.509, 0.7833]], "relaxed_in": "r²SCAN+rVV10", "starting_structure": "a calculated one from the Alexandria database"}, "values": {"band_gap_eV": 4.38, "gap_type": "indirect", "valence_top_at": "near k = (0.01, 0.28, −0.51)", "conduction_bottom_at": "near k = (0.43, 0.38, 0.02)", "least_direct_gap_eV": 4.43, "least_direct_gap_at": "near k = (0, 0.33, 0.5)", "band_gap_with_spin_orbit_eV": 3.66, "least_direct_gap_with_spin_orbit_eV": 3.73}, "ground_state": {"method": "r²SCAN+rVV10", "program": "dft", "energy_above_hull_meV_per_atom": 31, "band_gap_eV": 3.85, "band_gap_with_spin_orbit_eV": 3.15, "magnetic_order": "none"}, "run_times": {"this_property": ["HSE06 single point with band energies, 2 runs (14 atoms, 12 k-points): 18 s (bands at 4 k-points) and 23 s (bands at 10 k-points) on 16 vCPUs (Intel Xeon).", "HSE06+SOC single point with band energies (14 atoms, 12 k-points, bands at 4 k-points): 2.7 min on 16 vCPUs (Intel Xeon).", "Together these used 55 vCPU-minutes."]}}